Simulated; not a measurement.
{"formula": "La3Pt8Zn", "space_group": "R3m", "property": "relaxed structure and formation energy", "method": {"name": "r²SCAN", "program": "our DFT code", "known_error": "On alloys and other crystals with few anions or none in our tests, it missed measured formation enthalpies by 0.05 eV per atom and volumes by 1.5% on average. Its competing phases and elements may have used any of our builds. Put on one zero, their energies agreed within 0.13 meV per atom in nine of ten, but about one magnetic run in fifty ended in another state."}, "notes": ["A learned potential took the relaxation's first steps, and DFT finished it. No distortion of lower symmetry was looked for, except any that an order of spins or orbitals brings, so the crystal may be unstable against one.", "The values with spin–orbit coupling rest on a further run, with no atom moved. All the others leave it out. In our tests on six compounds, our DFT code and VASP differed by 0.01 eV per atom on average in the coupling's effect on the formation energy.", "The hull is built from a list of measured and predicted phases of these elements, in the same method. Most of those were relaxed by a learned potential and then loosely by DFT, which in a few left the potential's cell as it was.", "In our tests the cohesive energies of 22 transition metals missed by 0.4 eV per atom on average, and a compound carries its elements' errors in proportion.", "The states at the Fermi level are averaged over about 0.1 eV.", "A label such as La1 counts that element's sites, in the structure's order.", "The formation energy is relative to double hcp La, fcc Pt and hcp Zn.", "Our list of phases has no other structure of this formula, so none was compared."], "structure": {"cell": {"a": 5.486, "c": 26.78}, "sites": [["La", "3a", 0, 0, 0], ["La", "3a", 0, 0, 0.1301], ["La", "3a", 0, 0, 0.5205], ["Pt", "3a", 0, 0, 0.3185], ["Pt", "3a", 0, 0, 0.8195], ["Pt", "9b", 0.1663, 0.8337, 0.4026], ["Pt", "9b", 0.1681, 0.8319, 0.9028], ["Zn", "3a", 0, 0, 0.6526]], "relaxed_in": "r²SCAN", "before_relaxation": {"source": "a calculated one from the Alexandria database", "space_group": "R3m", "cell": {"a": 5.511, "c": 26.94}, "sites": [["La", "3a", 0, 0, 0], ["La", "3a", 0, 0, 0.1299], ["La", "3a", 0, 0, 0.5189], ["Pt", "3a", 0, 0, 0.3184], ["Pt", "3a", 0, 0, 0.8191], ["Pt", "9b", 0.1663, 0.8337, 0.4024], ["Pt", "9b", 0.1681, 0.8319, 0.9024], ["Zn", "3a", 0, 0, 0.6493]]}}, "values": {"formation_energy_eV_per_atom": -1.022, "energy_above_hull_meV_per_atom": 35, "cohesive_energy_eV_per_atom": 5.91, "band_gap_eV": 0.0, "states_at_fermi_level_per_eV_per_atom": 0.41, "unenhanced_sommerfeld_coefficient_mJ_per_K2_per_mol_of_atoms": 0.97, "density_g_per_cm3": 14.58, "volume_Å3_per_atom": 19.39, "magnetic_order": "none", "formation_energy_with_spin_orbit_eV_per_atom": -0.992, "band_gap_with_spin_orbit_eV": 0.0, "states_at_fermi_level_with_spin_orbit_per_eV_per_atom": 0.43, "dimensions_of_bonding": 3, "is_polar": true, "nearest_neighbours_Å": {"Pt–Pt": 2.71, "Pt–Zn": 2.74, "La–Pt": 3.04}, "neighbours": {"La1": "12 Pt (3 at 3.05, 3 at 3.19 and 6 at 3.31 Å), 3 Zn at 3.19 Å and 1 La at 3.48 Å", "La2": "12 Pt (6 at 3.19, 3 at 3.23 and 3 at 3.25 Å) and 4 La (1 at 3.48 and 3 at 3.52 Å)", "La3": "12 Pt (6 at 3.04, 3 at 3.30 and 3 at 3.53 Å), 3 La at 3.52 Å and 1 Zn at 3.54 Å", "Pt1": "6 Pt (3 at 2.71 and 3 at 2.75 Å), 3 Zn at 3.17 Å and 3 La at 3.19 Å", "Pt2": "6 Pt at 2.74 Å and 6 La (3 at 3.23 and 3 at 3.30 Å) [icosahedron]", "Pt3": "6 Pt (3 at 2.74 and 3 at 2.75 Å), 1 Zn at 2.74 Å and 5 La (2 at 3.19, 2 at 3.31 and 1 at 3.53 Å) [icosahedron]", "Pt4": "6 Pt at 2.71 to 2.77 Å and 4 La (2 at 3.04, 1 at 3.05 and 1 at 3.25 Å)", "Zn": "12 Pt (3 at 2.74, 3 at 3.17 and 6 at 3.53 Å) and 4 La (3 at 3.19 and 1 at 3.54 Å)"}, "lowest_mixture_of_other_formulas": [{"formula": "La7Pt16", "space_group": "I-42m", "share_of_atoms": 0.605, "formation_energy_eV_per_atom": -1.148, "structure_is_by_analogy": true}, {"formula": "LaPt4Zn", "space_group": "Cmmm", "share_of_atoms": 0.289, "formation_energy_eV_per_atom": -0.914, "structure_is_by_analogy": true}, {"formula": "LaPt3Zn2", "space_group": "P6/mmm", "share_of_atoms": 0.105, "formation_energy_eV_per_atom": -0.927, "structure_is_by_analogy": true}], "energy_above_that_mixture_meV_per_atom": 35}, "notes_on_the_results": {"notes": ["The relaxed crystal is itself among the listed phases, one from Alexandria.", "No lower state came from starting with parallel spins."]}, "run_times": {"relaxation_and_ground_state": ["The learned potential PET-MAD, first guess at the structure, which DFT may not use (12 atoms): 14 s on 4 vCPUs (AMD EPYC).", "Our DFT code, r²SCAN single point, 5 runs (12 atoms): from 20 s (196 k-points, light settings) to 47 s (500 k-points) on 4 vCPUs (AMD EPYC), summing to 2.8 min.", "Our DFT code, r²SCAN relaxation (12 atoms, 196 k-points, 5 steps): 16 s on 16 vCPUs (AMD EPYC).", "Our DFT code, r²SCAN single point with band energies (12 atoms, 196 k-points, bands at 98 k-points): 15 s on 16 vCPUs (AMD EPYC).", "Our DFT code, r²SCAN single point with density of states (12 atoms, 108 k-points, 864-point k-mesh for the density of states): 14 s on 16 vCPUs (AMD EPYC).", "Our DFT code, r²SCAN+SOC single point with density of states (12 atoms, 108 k-points, 864-point k-mesh for the density of states): 44 s on 16 vCPUs (AMD EPYC).", "Together these used 36 vCPU-minutes."]}}